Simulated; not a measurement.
{"formula": "CuInSnS4", "space_group": "Imma", "property": "Seebeck coefficient against doping and temperature", "of": {"carriers": "holes"}, "method": {"name": "Boltzmann equation at a constant relaxation time, on r²SCAN's bands with spin–orbit coupling", "program": "The DFT code and BoltzTraP2 26.3.1", "known_error": "In our tests on 18 doped crystals with gaps under 1 eV in r²SCAN, it missed 76 measured coefficients by 24 μV/K in the median, and nine in ten by under 100."}, "notes": ["BoltzTraP2 interpolated the bands from 410 k-points that symmetry leaves distinct, and misses further points near the edges by about 2 meV.", "Each mass is that of one parabolic band with as many holes and the same conductivity or Seebeck coefficient. Those are of the holes alone, and count the undoped crystal's own among them.", "The values without an axis are for grains of all orientations side by side.", "While one sign of carrier conducts, the coefficient depends on how the relaxation time changes with energy, and not on its length. The second set of values has scattering in proportion to the density of states, which in doped crystals missed measurements by more, nearly always falling short, and sometimes had the wrong sign.", "Doping only moves the Fermi level in the static crystal's bands, which is crude at 10²¹ per cm³. Phonon drag and polarons are left out, and whether the crystal can be so doped or so heated isn't calculated.", "The remaining notes are on the crystal's structure and ground state.", "r²SCAN puts Cu's and Ag's filled d levels too high, so such a compound's gap is typically 0.6 to 1.1 eV too narrow, and can close."], "caution": "Some of these results are doubtful; see the notes after them.", "structure": {"cell": {"a": 7.462, "b": 7.426, "c": 10.51}, "sites": [["Cu", "4e", 0, 0.25, 0.6164], ["In", "4a", 0, 0, 0], ["Sn", "4c", 0.25, 0.25, 0.25], ["S", "8h", 0, 0.0054, 0.2512], ["S", "8i", 0.2446, 0.25, 0.0065]], "relaxed_in": "r²SCAN", "starting_structure": "a calculated one from the Materials Project"}, "values": {"net_doping_per_cm3": [1e+18, 1e+19, 1e+20, 1e+21], "seebeck_coefficient_microvolt_per_K": {"300 K": [722, 524, 328, 139], "600 K": [572, 580, 385, 186], "900 K": [-215, 180, 405, 215]}, "seebeck_coefficient_with_scattering_by_density_of_states_microvolt_per_K": {"300 K": [632, 435, 247, 107], "600 K": [-443, 476, 351, 166], "900 K": [-390, -396, 245, 197]}, "seebeck_coefficient_by_axis_microvolt_per_K": {"a": {"300 K": [744, 545, 347, 149], "600 K": [610, 590, 394, 194], "900 K": [-184, 226, 414, 222]}, "b": {"300 K": [696, 498, 304, 124], "600 K": [570, 567, 372, 176], "900 K": [-206, 185, 396, 206]}, "c": {"300 K": [741, 542, 344, 147], "600 K": [531, 586, 391, 191], "900 K": [-252, 129, 407, 218]}}, "conductivity_over_relaxation_time_1e18_per_ohm_m_s": {"300 K": [0.021, 0.21, 2.1, 18], "600 K": [0.019, 0.16, 1.5, 14], "900 K": [0.24, 0.22, 1.2, 11]}, "conductivity_over_relaxation_time_by_axis_1e18_per_ohm_m_s": {"a": {"300 K": [0.019, 0.19, 1.9, 19], "600 K": [0.018, 0.16, 1.6, 15], "900 K": [0.23, 0.22, 1.3, 12]}, "b": {"300 K": [0.028, 0.27, 2.6, 21], "600 K": [0.021, 0.17, 1.7, 15], "900 K": [0.25, 0.23, 1.3, 12]}, "c": {"300 K": [0.017, 0.17, 1.7, 16], "600 K": [0.017, 0.14, 1.4, 13], "900 K": [0.26, 0.21, 1.1, 10]}}, "undoped_seebeck_coefficient_microvolt_per_K": {"600 K": -307, "900 K": -252}, "undoped_seebeck_coefficient_with_scattering_by_density_of_states_microvolt_per_K": {"600 K": -544, "900 K": -383}, "undoped_seebeck_coefficient_by_axis_microvolt_per_K": {"a": {"600 K": -256, "900 K": -226}, "b": {"600 K": -287, "900 K": -243}, "c": {"600 K": -369, "900 K": -283}}, "undoped_conductivity_over_relaxation_time_1e18_per_ohm_m_s": {"600 K": 0.015, "900 K": 0.26}, "undoped_conductivity_over_relaxation_time_by_axis_1e18_per_ohm_m_s": {"a": {"600 K": 0.013, "900 K": 0.24}, "b": {"600 K": 0.016, "900 K": 0.27}, "c": {"600 K": 0.015, "900 K": 0.27}}, "undoped_carriers_of_each_sign_per_cm3": {"600 K": 2.2e+17, "900 K": 4.4e+18}, "fermi_level_below_the_valence_band_top_eV": {"300 K": [-0.15, -0.09, -0.03, 0.05], "600 K": [-0.36, -0.24, -0.12, 0.01], "900 K": [-0.47, -0.4, -0.23, -0.04]}, "conductivity_mass_in_electron_masses": {"300 K": [1.3, 1.3, 1.3, 1.5], "600 K": [1.8, 1.8, 1.8, 2.0], "900 K": [2.3, 2.3, 2.3, 2.5]}, "seebeck_mass_in_electron_masses": {"300 K": [5.9, 5.9, 5.9, 5.5], "600 K": [4.7, 4.7, 4.6, 4.3], "900 K": [3.9, 3.9, 3.9, 3.6]}, "highest_power_factor_over_relaxation_time_1e10_W_per_m_K2_s": {"300 K": 38, "600 K": 49, "900 K": 52}, "doping_at_that_power_factor_per_cm3": {"300 K": 6e+20, "600 K": 1e+21, "900 K": 1e+21}, "seebeck_coefficient_at_that_power_factor_microvolt_per_K": {"300 K": 176, "600 K": 190, "900 K": 215}, "gap_of_these_bands_eV": 0.69}, "ground_state": {"method": "r²SCAN", "program": "dft", "energy_above_hull_meV_per_atom": 0, "magnetic_order": "none"}, "notes_on_the_results": {"notes": ["The undoped crystal's own electrons and holes change the coefficient by 10 μV/K or more up to 10¹⁸ per cm³ at 600 K and up to 10¹⁹ at 900 K, and the second set's often at heavier doping and lower temperature too. Those values, of which some even have their sign reversed, hang on the gap, and on giving electrons and holes the same relaxation time. r²SCAN usually makes a gap too narrow. HSE06 gives these bands a gap of 1.32 eV.", "The bands have a gap of 0.69 eV, against a gap of 0.70 eV without spin–orbit coupling.", "Within 0.3 eV of their top, the valence bands have maxima at a point near k = (0.47, 0, 0) (2 valleys), at a point near k = (0.25, 0.21, 0.46) (8 valleys, 0.03 eV lower), at a point near k = (0, 0.44, 0) (2 valleys, 0.03 eV lower), at the zone-boundary point k = (0.5, 0, 0.5) (2 valleys, 0.09 eV lower) and further off at other points. Here k is in the reciprocal axes of the conventional cell. Valleys with a barrier of under 15 meV between them count as one.", "The undoped values hang on the gap, and the coefficient above all on the assumption that electrons and holes have the same relaxation time. At 300 K the gap is too wide for the sums to give them.", "The highest power factor is sought among the dopings of 10¹⁷ to 10²¹ per cm³ that give the coefficient the carriers' own sign, and leave the Fermi level within 0.5 eV of the gap. At 900 K it is still rising at one of those limits."]}, "run_times": {"this_property": ["r²SCAN+SOC single point with band energies, 4 runs (14 atoms, 72 k-points): from 11 s (bands at 4 k-points) to 2.4 min (bands at 255 k-points) on 16 vCPUs, summing to 3.5 min.", "BoltzTraP2, band interpolation and Boltzmann transport (14 atoms, 15 bands, 410 irreducible k-points): 15 s on 4 vCPUs (AMD EPYC).", "BoltzTraP2, band interpolation and search for valleys (14 atoms, 15 bands, 410 irreducible k-points): 12 s on 4 vCPUs (AMD EPYC).", "Together these used 58 vCPU-minutes."]}}